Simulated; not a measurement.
{"formula": "La3Sc4Ga4", "space_group": "Immm", "property": "Bader charges", "method": {"name": "r²SCAN, with Bader's analysis of the density", "program": "our DFT code", "known_error": "In our tests on over 100 crystals, our DFT code's and VASP's mean charges of an element differed by 0.01 e in the median, and by about 0.3 e at most, in perchlorates, where our DFT code's match a calculation with all the electrons."}, "notes": ["Sites are numbered by element in the order of the structure's list, and are given only where an element's atoms differ by 0.05 e or more.", "A Bader charge is not an oxidation state: in a salt it's usually smaller, and in an alloy it also counts how the atoms share the space.", "Our own script averages the atoms' charges, and gives any maximum of the density on a bond between two like atoms of a non-metal or metalloid to those atoms.", "Electrons between the atoms, as in an electride, count as an atom's unless the density has a maximum there.", "The remaining notes are on the crystal's structure and ground state.", "r²SCAN can give a metal moments that are too large, or that the real one lacks, and can choose the wrong order."], "caution": "The crystal's structure or ground state is in some doubt; see the notes after the results.", "structure": {"cell": {"a": 4.654, "b": 7.595, "c": 15.706}, "sites": [["La", "2a", 0, 0, 0], ["La", "4j", 0.5, 0, 0.387], ["Sc", "8l", 0, 0.2964, 0.3265], ["Ga", "4h", 0, 0.184, 0.5], ["Ga", "4i", 0, 0, 0.2129]], "relaxed_in": "r²SCAN", "starting_structure": "a calculated one from the Alexandria database"}, "values": {"mean_charges_e": {"La": 1.18, "Sc": 1.24, "Ga": -2.13}, "charges_of_unlike_sites_e": {"La1": 1.43, "La2": 1.06, "Ga1": -1.73, "Ga2": -2.53}, "mean_basin_volumes_Å3": {"La": 26.2, "Sc": 15.0, "Ga": 34.8}}, "ground_state": {"method": "r²SCAN", "program": "our DFT code", "energy_above_hull_meV_per_atom": 48, "magnetic_order": "ferromagnetic", "kind_of_order_is_decided_in_this_method": false}, "notes_on_the_results": {"notes": ["The remaining notes are on the crystal's structure and ground state.", "The magnetic order is undecided, since the lowest states are too close to rank with confidence."]}, "run_times": {"this_property": ["Our DFT code, r²SCAN single point with Bader charges (11 atoms, 400 k-points, spin-polarised): 55 s on 16 vCPUs (AMD EPYC)."]}}